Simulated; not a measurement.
{"formula": "Cr3RuRh2", "space_group": "P4/mmm", "property": "magnetic moments under pressure", "method": {"name": "r²SCAN, from cells of slightly less and more volume with the shape and atoms relaxed, at 0 K", "program": "dft", "known_error": "In our tests of r²SCAN on three strongly magnetic metals, the net moment's fall with pressure was within 12% of the measured one in two of them, but three times too small in YFe₂, and in 29 crystals whose d ln m/d ln V was 1 or more, another meta-GGA found no magnetic order in half, and typically differed by a factor of two in the rest."}, "notes": ["r²SCAN can give V, Cr or Mn moments that are too large, or that the real metal lacks, and may then make it far too soft. In one test, on ten metals in which a third or more of the atoms were of those elements and had at least 1 μB, three bulk moduli were 24 to 43% below the measured ones, and the rest within 18%.", "The remaining notes are on the crystal's structure and ground state.", "r²SCAN puts the magnetic metals Cr, Fe and Co too low in energy beside many of their compounds, so one that has been made can seem unstable, most of all where that element is among its competing phases.", "r²SCAN can give a metal moments that are too large, or that the real one lacks, and can choose the wrong order.", "r²SCAN's large moments on Cr made several metals' volumes over 5% too large in our tests."], "values": {"log_moment_slope_with_log_volume": 1.37, "hydrostatic_bulk_modulus_GPa": 186}, "structure": {"cell": {"a": 2.714, "c": 11.007}, "sites": [["Cr", "1a", 0, 0, 0], ["Cr", "2g", 0, 0, 0.3341], ["Ru", "1d", 0.5, 0.5, 0.5], ["Rh", "2h", 0.5, 0.5, 0.1677]], "relaxed_in": "r²SCAN", "starting_structure": "a calculated one from the Alexandria database"}, "ground_state": {"method": "r²SCAN", "program": "dft", "energy_above_hull_meV_per_atom": 66, "magnetic_order": "antiferromagnetic"}, "notes_on_the_results": {"notes": ["With 2% less and more volume (steps of 0.02 in ln V), and the shape and atoms relaxed, in the same magnetic order, the pressure changes by +3.90 and −3.53 GPa, which is a bulk modulus of 186 GPa. Each 1% of volume changes a by 0.31% and c by 0.37%.", "The integral of the spin density's size, which is 1.61 μB per atom, changes by −2.78% when squeezed and by +2.69% when stretched, so d ln m/d ln V is 1.37."]}, "run_times": {"this_property": ["r²SCAN relaxation in a fixed cell, 7 runs (12 atoms, 588 k-points, spin-polarised): from 23 s to 69 s (both of those: 3 steps) on 16 vCPUs (Intel Xeon), summing to 5.1 min."]}}